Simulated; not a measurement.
{"formula": "K2Cd(SeO3)2", "space_group": "R-3m", "property": "spin–orbit splittings at the band edges", "method": {"name": "r²SCAN with spin–orbit coupling", "program": "dft", "known_error": "In our tests on 11 semiconductors with no atom heavier than tellurium, r²SCAN's split-off energies were typically 5% under the measured ones (in Carrier and Wei, arXiv:cond-mat/0403409), while its gaps are usually too narrow, and its spin splittings have had only one test against measurement (Sakano et al., arXiv:1205.3005)."}, "notes": ["The bands, and so the gap, were made self-consistent with spin–orbit coupling, with no atom moved.", "The crystal has an inversion, which with time reversal keeps every level twofold, so no band's spins are split.", "Coordinates of k are in the reciprocal axes of the conventional cell.", "The remaining notes are on the crystal's structure and ground state.", "The gap in r²SCAN is typically 20 to 30% too narrow, by our tests."], "values": {"r²SCAN_gap_without_the_coupling_eV": 4.48, "r²SCAN_gap_with_the_coupling_eV": 4.48, "valence_top_at": "near k = (0.33, 0.29, 0.42)", "conduction_bottom_at": "Γ", "valence_spin_splitting_meV": 0, "valence_spin_splitting_coefficient_α_eV_Å": 0, "conduction_spin_splitting_meV": 0, "conduction_spin_splitting_coefficient_α_eV_Å": 0}, "measured": ["Measured: band gap 4.77 eV (powder, UV-vis diffuse reflectance)."], "structure": {"cell": {"a": 5.699, "c": 18.914}, "sites": [["K", "6c", 0, 0, 0.196], ["Cd", "3a", 0, 0, 0], ["Se", "6c", 0, 0, 0.3762], ["O", "18h", 0.1561, 0.8439, 0.5861]], "relaxed_in": "r²SCAN", "starting_structure": "a measured one from the Crystallography Open Database"}, "ground_state": {"method": "r²SCAN", "program": "dft", "energy_above_hull_meV_per_atom": 0, "magnetic_order": "none"}, "notes_on_the_results": {"notes": ["Without the coupling, neither edge is a threefold level that lies clear of the other bands, so no split-off energy is given."]}, "run_times": {"this_property": ["r²SCAN+SOC single point with band energies (11 atoms, 4×4×4 k-mesh, with a search for the band edges over many further k-points): 7 s on 16 vCPUs (AMD EPYC)."]}}